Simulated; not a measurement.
{"formula": "MgCr2Sb2(PO4)4", "space_group": "P-1", "property": "effective masses", "method": {"name": "r²SCAN+U without spin–orbit coupling or phonons, as the bare bands' conductivity masses, averaged over each edge's carriers at 300 K", "program": "The DFT code and BoltzTraP2 26.3.1"}, "notes": ["A carrier's mass is the harmonic mean over directions.", "The distance to the next band is the least at one k-point, among the states within 0.1 eV of the edge.", "A density-of-states mass is that of one band with both spins which would hold as many carriers.", "Spin–orbit coupling on its heavy atoms can change the masses markedly.", "The moments are held in their order, which a real crystal may have lost at 300 K. Another order, even of nearly the same energy, can halve or double a heavy mass.", "Values are capped at 50 mₑ. A heavier mass is only rough, and the interpolation's noise can make it far too light.", "These masses can depend strongly on the U, and with the same U two codes differed by a quarter in one of our tests. Real carriers in such a crystal may hop as small polarons, which are left out.", "Coordinates of k are in the reciprocal axes of the conventional cell.", "The remaining notes are on the crystal's structure and ground state.", "In our tests on oxides, the gap in r²SCAN with a U missed measured ones by 0.5 eV on average, and was about as often too wide as too narrow.", "r²SCAN+U can choose the wrong magnetic order, or give one to a crystal that really has none."], "caution": "Some of these results are doubtful; see the notes after them.", "structure": {"cell": {"a": 4.815, "b": 6.451, "c": 11.058, "alpha": 83.92, "beta": 88.45, "gamma": 89.41}, "sites": [["Mg", "1a", 0, 0, 0], ["Cr", "2i", 0.1021, 0.7893, 0.3097], ["Sb", "2i", 0.4928, 0.6674, 0.7808], ["P", "2i", 0.0449, 0.2599, 0.3946], ["P", "2i", 0.4056, 0.1862, 0.8683], ["O", "2i", 0.0876, 0.2291, 0.5284], ["O", "2i", 0.1882, 0.463, 0.3314], ["O", "2i", 0.204, 0.0981, 0.3222], ["O", "2i", 0.2681, 0.738, 0.6319], ["O", "2i", 0.2663, -0.0208, 0.843], ["O", "2i", 0.2802, 0.2349, -0.0101], ["O", "2i", 0.322, 0.3544, 0.7639], ["O", "2i", 0.2727, 0.8257, 0.1344]], "relaxed_in": "r²SCAN+U (U = 1 eV on Cr)", "starting_structure": "a calculated one from the Materials Project"}, "values": {"electron_mass_mₑ": 1.9, "electron_masses_by_direction_mₑ": {"at 6° from b": 0.88, "at 31° from [10−1]": 3.0, "at 14° from [101]": 11}, "electron_density_of_states_mass_mₑ": 2.4, "effective_density_of_conduction_states_at_300_K_per_cm3": 9.6e+19, "conduction_bottom_at": "near k = (0.44, 0, 0.13)", "distance_to_the_next_conduction_band_of_its_spin_eV": 0.01, "distance_to_the_conduction_bottom_of_the_other_spin_eV": 0.09, "hole_mass_mₑ": 20, "hole_masses_by_direction_mₑ": {"at 13° from b": 10, "at 12° from a": 24, "at 10° from the normal to the ab plane": "over 50"}, "hole_density_of_states_mass_mₑ": 10, "effective_density_of_valence_states_at_300_K_per_cm3": 8.2e+20, "valence_top_at": "near k = (0.37, 0.37, −0.06)", "distance_to_the_next_valence_band_of_its_spin_eV": 0.0, "distance_to_the_valence_top_of_the_other_spin_eV": 1.47}, "ground_state": {"method": "r²SCAN+U", "program": "dft", "energy_above_hull_meV_per_atom": 123, "magnetic_order": "ferromagnetic", "kind_of_order_is_decided_in_this_method": false}, "notes_on_the_results": {"notes": ["Holes, whose edge lies at a point near k = (0.37, 0.37, −0.06): 10.0 mₑ at 13° from b, 23.9 at 12° from a and 86 at 10° from the normal to the ab plane, with a harmonic mean of 19.6. Their density-of-states mass, that of one band with both spins which would hold as many carriers as all their valleys do, is 10.2 mₑ. At the edge's own wavevector, the next band of its spin lies 0.04 eV lower. Among the states within 0.1 eV of the edge, that vertical distance falls to zero. The other spin's edge lies about 1.47 eV lower.", "HSE06 puts the conduction bottom at zone-boundary point k = (0.5, 0, 0), so the electrons' masses may differ from these.", "A check of the slopes at some points suggests that the interpolation makes the holes about 12% too heavy.", "The remaining notes are on the crystal's structure and ground state.", "The magnetic order is undecided, since the lowest states are too close to rank with confidence."], "on_the_method": {"known_error": "We have no test on magnets or on bands as narrow as its holes', whose masses depend strongly on the functional and the U, and whose real carriers often hop as small polarons."}}, "run_times": {"this_property": ["r²SCAN+U single point with band energies, 6 runs (25 atoms, 120 k-points, spin-polarised): from 31 s (bands at 2 k-points) to 83 s (bands at 320 k-points) on 16 vCPUs (AMD EPYC), summing to 5.8 min.", "BoltzTraP2, band interpolation and Boltzmann transport (25 atoms, 10 bands, 598 irreducible k-points): 8 s on 4 vCPUs (AMD EPYC).", "Together these used 94 vCPU-minutes."]}}